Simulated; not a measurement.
{"formula": "Fe3Rh4Ir2", "space_group": "C2/m", "property": "magnetic moments under pressure", "method": {"name": "r²SCAN, from cells of slightly less and more volume with the shape and atoms relaxed, at 0 K", "program": "dft", "known_error": "In our tests of r²SCAN on three strongly magnetic metals, the net moment's fall with pressure was within 12% of the measured one in two of them, but three times too small in YFe₂, and in 29 crystals whose d ln m/d ln V was 1 or more, another meta-GGA found no magnetic order in half, and typically differed by a factor of two in the rest."}, "notes": ["The values leave out spin–orbit coupling.", "The remaining notes are on the crystal's structure and ground state.", "r²SCAN puts the magnetic metals Cr, Fe and Co too low in energy beside many of their compounds, so one that has been made can seem unstable, most of all where that element is among its competing phases.", "r²SCAN can give a metal moments that are too large, or that the real one lacks, and can choose the wrong order."], "values": {"log_moment_slope_with_log_volume": 0.76, "hydrostatic_bulk_modulus_GPa": 242}, "structure": {"cell": {"a": 13.671, "b": 2.705, "c": 7.831, "beta": 123.39}, "sites": [["Fe", "2a", 0, 0, 0], ["Fe", "4i", 0.1131, 0, 0.6694], ["Rh", "4i", 0.2235, 0, 0.3338], ["Rh", "4i", 0.446, 0, 0.6602], ["Ir", "4i", 0.3358, 0, 0.0039]], "relaxed_in": "r²SCAN", "starting_structure": "a calculated one from the Alexandria database"}, "ground_state": {"method": "r²SCAN", "program": "dft", "energy_above_hull_meV_per_atom": 84, "magnetic_order": "antiferromagnetic"}, "notes_on_the_results": {"notes": ["With 2% less and more volume (steps of 0.02 in ln V), and the shape and atoms relaxed, in the same magnetic order, the pressure changes by +5.10 and −4.57 GPa, which is a bulk modulus of 242 GPa. Each 1% of volume changes a by 0.28%, b by 0.40% and c by 0.26%, and the angles too.", "The integral of the spin density's size, which is 1.21 μB per atom, changes by −1.52% when squeezed and by +1.52% when stretched, so d ln m/d ln V is 0.76."]}, "run_times": {"this_property": ["r²SCAN relaxation in a fixed cell, 9 runs (18 atoms, 400 k-points, spin-polarised): from 56 s (2 steps) to 1.9 min (3 steps) on 16 vCPUs (Intel Xeon), summing to 12 min."]}}